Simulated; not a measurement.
{"formula": "Cu4Te5Se", "space_group": "Pmmn", "property": "relaxed structure and formation energy", "method": {"name": "r²SCAN", "program": "dft", "known_error": "On compounds other than oxides and halides in our tests, it missed measured formation enthalpies by 0.06 eV per atom and volumes by 1.6% on average. Its competing phases and elements may have used any of our builds. Put on one zero, their energies agreed within 0.13 meV per atom in nine of ten, but about one magnetic run in fifty ended in another state."}, "notes": ["A learned potential took the relaxation's first steps, and DFT finished it. No distortion of lower symmetry was looked for, except any that an order of spins or orbitals brings, so the crystal may be unstable against one.", "The values with spin–orbit coupling rest on a further run, with no atom moved. All the others leave it out.", "The hull is built from a list of measured and predicted phases of these elements, in the same method. Most of those were relaxed by a learned potential and then loosely by DFT, which in a few left the potential's cell as it was.", "In our tests the cohesive energies of 22 transition metals missed by 0.4 eV per atom on average, and a compound carries its elements' errors in proportion.", "The states at the Fermi level are averaged over about 0.1 eV.", "A label such as Cu1 counts that element's sites, in the structure's order.", "The formation energy is relative to fcc Cu, trigonal Te and trigonal Se.", "Our list of phases has no other structure of this formula, so none was compared."], "structure": {"origin_choice": 2, "cell": {"a": 8.085, "b": 8.811, "c": 6.737}, "sites": [["Cu", "4e", 0.25, 0.5099, 0.0059], ["Cu", "4f", 0.5147, 0.25, 0.5803], ["Te", "2a", 0.25, 0.25, 0.7879], ["Te", "8g", 0.0015, 0.593, 0.7554], ["Se", "2b", 0.25, 0.75, 0.2091]], "relaxed_in": "r²SCAN", "before_relaxation": {"source": "a calculated one from the Alexandria database", "space_group": "Pmmn", "origin_choice": 2, "cell": {"a": 8.177, "b": 8.721, "c": 6.804}, "sites": [["Cu", "4e", 0.25, 0.5087, 0.0107], ["Cu", "4f", 0.513, 0.25, 0.5816], ["Te", "2a", 0.25, 0.25, 0.7913], ["Te", "8g", 0.003, 0.588, 0.7542], ["Se", "2b", 0.25, 0.75, 0.2103]]}}, "values": {"formation_energy_eV_per_atom": -0.011, "energy_above_hull_meV_per_atom": 84, "cohesive_energy_eV_per_atom": 2.96, "band_gap_eV": 0.0, "states_at_fermi_level_per_eV_per_atom": 0.58, "unenhanced_sommerfeld_coefficient_mJ_per_K2_per_mol_of_atoms": 1.37, "density_g_per_cm3": 6.72, "volume_Å3_per_atom": 24.0, "magnetic_order": "none", "formation_energy_with_spin_orbit_eV_per_atom": -0.011, "band_gap_with_spin_orbit_eV": 0.0, "states_at_fermi_level_with_spin_orbit_per_eV_per_atom": 0.55, "dimensions_of_bonding": 3, "is_polar": false, "nearest_neighbours_Å": {"Cu–Se": 2.37, "Cu–Te": 2.56}, "neighbours": {"Cu1": "1 Se at 2.52 Å and 5 Te (3 at 2.72 and 2 at 2.75 Å) [CuSeTe₅ octahedron, angles 84 to 96°]", "Cu2": "1 Se at 2.37 Å and 5 Te (1 at 2.56, 2 at 2.65 and 2 at 3.25 Å)", "Te1": "4 Cu (2 at 2.56 and 2 at 2.72 Å)", "Te2": "4 Cu (3 at 2.65 to 2.75 and 1 at 3.25 Å) and 1 Te at 2.77 Å", "Se": "4 Cu (2 at 2.37 and 2 at 2.52 Å)"}, "shortest_distances_of_other_pairs_Å": {"Cu–Cu": 3.8}, "lowest_mixture_of_other_formulas": [{"formula": "CuTe", "space_group": "C2/m", "share_of_atoms": 0.6, "formation_energy_eV_per_atom": -0.091, "structure_is_from": "our own calculations"}, {"formula": "CuSe", "space_group": "P-3m1", "share_of_atoms": 0.2, "formation_energy_eV_per_atom": -0.203, "structure_is_from": "our own calculations"}, {"formula": "Te", "share_of_atoms": 0.2}], "energy_above_that_mixture_meV_per_atom": 84}, "notes_on_the_results": {"notes": ["Through its 5 Te and 1 Se, each Cu shares edges with 6 Cu, and corners with 6 Cu (Cu–Se/Te–Cu 107 to 135°).", "The CuTe in the mixture lies 12 meV per atom below a measured form, which is in space group Pmmn (COD 1526237).", "No lower state came from starting with parallel or opposed spins."]}, "run_times": {"relaxation_and_ground_state": ["The learned potential PET-MAD, first guess at the structure, which DFT may not use (20 atoms): 15 s on 4 vCPUs (AMD EPYC).", "r²SCAN single point, 9 runs (20 atoms): from 27 s (24 k-points, spin-polarised) to 3.9 min (72 k-points, spin-polarised, light settings) on 4 vCPUs, summing to 11 min.", "r²SCAN single point (20 atoms, 72 k-points, spin-polarised, light settings): 4 s on one H100 GPU.", "r²SCAN single point (20 atoms, 72 k-points, spin-polarised, light settings): 43 s on 16 vCPUs (AMD EPYC).", "r²SCAN relaxation (20 atoms, 72 k-points, 6 steps): 45 s on 4 vCPUs (Intel Xeon 6975P-C).", "r²SCAN single point with band energies (20 atoms, 96 k-points, bands at 114 k-points): 46 s on 16 vCPUs (Intel Xeon).", "r²SCAN single point with density of states (20 atoms, 54 k-points, 432-point k-mesh for the density of states): 56 s on 4 vCPUs (Intel Xeon 6975P-C).", "r²SCAN+SOC single point with density of states (20 atoms, 54 k-points, 432-point k-mesh for the density of states): 5 s on one H100 GPU.", "Together these used 75 vCPU-minutes and 9 s of an H100."]}}